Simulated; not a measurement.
{"material": "amorphous SiO₂/largely crystalline HfO₂ with an oxide layer of 50% Ge and 50% Ra", "family": "dipole layers between amorphous silica and largely crystalline hafnia", "design": {"dopant": "Ra", "codopant": "Ge", "share": 50}, "added_cations_1e14_per_cm2": {"Ge": 3.63, "Ra": 3.63}, "method": "Learned potentials made this structure. NEP89 quenched the two films, and PET-MAD relaxed them, and then, with every mass set to 25 u, melted the middle of the stack at 5000 K, held it at 3200 K for 4.5 ps, cooled it to 1400 K in 9 ps and then to 100 K, and relaxed it. r²SCAN at 500 eV (PAW, Γ point, dipole correction) then relaxed it for up to 12 steps, towards 0.12 eV/Å. Atoms tagged 0 stayed where the potentials put them, and those tagged 2 moved as one body. The undoped stacks' and crystalline oxides' values were calculated beforehand in the DFT code, with the same PAW files. A threshold shift is the vacuum step of a blank, which is the same stack with a layer of HfO₂, less this stack's.", "check_against_measurements": "This method missed its check: for six elements, differences between mean shifts were 0.32 V off, where 0.25 was allowed and predicting no change gives 0.44. That supports a large change's direction, and not its size. The other quantities are unchecked. No measured shift was compared for Ge. No measured shift was compared for Ra.", "limits": "There is no silicon channel, gate metal or fixed charge, and the layer was put at the interface by hand. The potentials have no explicit long-range electrostatics. PET-MAD's energies favour large dipoles more than r²SCAN's do, so it probably exaggerates differences between layers. The slab's free faces can set its gap. The melt's height is fixed by an assumed volume for each oxide, which the added thickness mostly repeats.", "note": "This is one small glass. Its step scatters from glass to glass by 0.6 to 1.2 V, depending on the layer, so only the mean of many is a prediction. A state's shares are as the DFT code divides it among the atoms, and another division would give other shares.", "zero_of_the_shifts": "The blank only adds HfO₂ to HfO₂, which should shift nothing, yet its vacuum step lies 0.26 ± 0.05 V from that of the stack with no layer, for an unknown cause. So the zero of these shifts is unsure by about that much, and those from the blank were mostly more negative than the measured ones.", "threshold_shift_of_all_cells_V": {"mean": -0.895, "standard_error": 0.082, "cells": 118, "mean_from_the_stack_with_no_layer": -0.644}, "r2SCAN": {"vacuum_step_hafnia_less_silica_eV": -1.381, "slab_gap_eV": 3.886, "highest_filled_state_shares": {"O": 0.96, "Si": 0.0, "Hf": 0.01, "Ra": 0.01, "Ge": 0.02}, "lowest_empty_state_shares": {"O": 0.4, "Si": 0.0, "Hf": 0.6, "Ra": 0.0, "Ge": 0.0}, "threshold_shift_V": -0.477, "largest_force_left_eV_per_angstrom": 0.075, "dopants": {"Ge": {"effective_coordination_number": 3.93, "oxygen_bond_angstrom": 1.756, "share_of_its_oxygens_on_Si": 0.07, "share_of_its_oxygens_on_Hf": 0.57}, "Ra": {"effective_coordination_number": 6.87, "oxygen_bond_angstrom": 2.873, "share_of_its_oxygens_on_Si": 0.22, "share_of_its_oxygens_on_Hf": 0.61}}, "Si_O_Si_bridges": 48, "oxygens_on_one_Si": 1, "O_O_bonds": 0}, "structure_from_the_learned_potentials": {"cell_angstrom": [10.5, 10.5, 30.0], "elements": "O O Si O Si O O O O O Si Si O O O O O O O Si O O Si O O O O O Si O O O O Si O Si O Si O O Si O O O Si O O O Si O Si Si Si Si Si O O O O O O O O O Si Si Si Si O Si O Si Hf O O O Hf Hf O O O O O O Hf Hf O O O O O O O O O O O O O O O Hf Hf O O Hf Hf O O Hf Hf O O O Hf O O Hf Hf Hf O Hf O O O O O Hf O O Hf Hf O Hf O O O O Hf Hf O O Hf Hf O Ra O Ra O O O Ge Ra O Ge O Ge O O Ge Ra O O O", "tags": "00010011011110000011101100110101000001010110010010111111110011111000000011221221212122212111122122222211211112222122112211212112221121111212111211111111111111111111", "positions_angstrom": [[3.497, 2.172, 6.505], [4.709, 10.22, 8.832], [0.591, 2.062, 8.867], [7.442, 2.562, 9.568], [2.102, 1.363, 6.515], [1.678, 7.81, 5.407], [0.666, 2.079, 10.489], [3.569, 3.776, 12.273], [9.574, 1.588, 8.523], [8.591, 0.451, 10.721], [7.006, 4.051, 9.972], [9.598, 5.17, 11.55], [5.776, 4.022, 11.018], [1.025, 2.388, 5.85], [9.637, 4.157, 6.598], [4.038, 8.484, 6.059], [7.383, 0.137, 8.474], [5.687, 0.768, 6.665], [4.751, 7.934, 11.139], [4.551, 4.906, 11.612], [10.401, 5.93, 10.359], [10.448, 8.305, 9.14], [4.647, 1.026, 9.817], [8.248, 4.632, 10.836], [1.365, 6.654, 7.788], [8.922, 6.267, 8.219], [8.358, 7.615, 10.501], [2.34, 7.841, 10.059], [2.509, 8.99, 6.165], [9.016, 9.179, 12.588], [2.26, 10.498, 5.64], [3.377, 1.459, 10.75], [4.19, 7.248, 8.436], [8.236, 1.189, 9.342], [9.948, 6.637, 5.872], [6.011, 10.142, 7.806], [7.526, 5.428, 6.178], [3.835, 7.195, 10.026], [5.747, 3.474, 6.58], [4.555, 1.489, 13.135], [4.978, 2.168, 7.12], [9.236, 6.371, 12.612], [10.408, 3.911, 12.237], [4.911, 2.234, 8.763], [9.001, 5.64, 6.727], [5.185, 9.473, 12.987], [5.216, 6.1, 6.54], [1.629, 1.094, 8.064], [0.395, 2.349, 12.058], [0.963, 3.523, 8.227], [5.297, 7.712, 12.742], [9.511, 7.029, 9.508], [5.683, 0.407, 12.529], [3.359, 2.177, 12.219], [8.398, 7.713, 12.135], [3.764, 5.612, 10.392], [4.964, 6.009, 12.692], [1.83, 2.043, 12.831], [6.573, 4.87, 8.633], [2.074, 9.091, 7.718], [9.943, 9.153, 15.7], [5.786, 0.735, 10.942], [9.837, 1.316, 12.762], [9.917, 10.441, 19.026], [8.678, 0.249, 12.305], [6.244, 4.941, 7.026], [4.938, 7.596, 7.068], [1.471, 7.997, 8.713], [6.199, 8.6, 7.34], [1.042, 6.544, 6.189], [1.518, 5.007, 5.905], [0.704, 3.779, 6.625], [9.929, 9.071, 20.498], [6.395, 2.251, 18.875], [6.388, 6.5, 22.778], [9.888, 3.977, 22.588], [6.319, 3.643, 20.487], [8.137, 5.385, 23.07], [8.133, 9.264, 24.523], [8.145, 10.41, 20.943], [6.388, 3.976, 22.586], [7.965, 5.099, 20.913], [2.887, 6.5, 22.779], [0.957, 1.244, 16.967], [4.637, 5.386, 23.07], [1.136, 0.138, 23.055], [8.14, 6.825, 24.59], [8.217, 2.618, 20.615], [9.886, 1.257, 22.77], [5.049, 6.932, 17.049], [8.346, 7.895, 20.362], [1.062, 2.632, 20.562], [4.603, 5.081, 20.894], [4.635, 9.265, 24.527], [4.637, 6.824, 24.593], [1.265, 5.101, 20.89], [6.384, 9.228, 22.574], [4.635, 4.011, 24.539], [9.887, 6.503, 22.768], [4.635, 1.569, 24.584], [9.888, 9.231, 22.572], [6.388, 7.975, 24.16], [4.617, 6.154, 18.872], [4.639, 10.01, 20.734], [2.887, 9.226, 22.573], [7.866, 6.238, 19.099], [9.872, 3.914, 20.466], [6.029, 7.364, 19.642], [9.851, 2.515, 18.648], [1.136, 5.385, 23.068], [9.888, 7.973, 24.155], [1.138, 4.012, 24.54], [1.136, 1.569, 24.586], [4.713, 4.693, 15.405], [2.887, 7.974, 24.16], [2.886, 1.252, 22.768], [9.762, 6.273, 15.678], [4.627, 1.036, 18.92], [9.887, 2.719, 24.168], [6.387, 2.718, 24.166], [1.192, 10.426, 20.913], [1.194, 1.182, 19.155], [8.136, 4.011, 24.542], [9.829, 5.673, 19.405], [2.885, 3.976, 22.584], [9.792, 3.308, 15.792], [2.6, 6.525, 15.676], [4.635, 0.136, 23.054], [1.132, 6.824, 24.59], [6.386, 1.252, 22.772], [8.131, 1.137, 19.22], [2.946, 3.667, 20.444], [8.136, 1.569, 24.588], [2.737, 9.056, 20.454], [2.924, 2.281, 18.811], [6.225, 4.882, 18.855], [0.809, 4.825, 17.535], [1.136, 9.264, 24.526], [1.304, 6.251, 19.09], [8.137, 0.139, 23.054], [4.85, 0.926, 16.993], [6.566, 10.218, 18.877], [6.565, 9.051, 20.489], [2.887, 2.718, 24.164], [8.222, 7.666, 17.602], [6.507, 3.156, 16.278], [8.32, 1.126, 17.01], [2.128, 9.195, 16.064], [7.246, 0.645, 13.066], [8.254, 4.815, 17.529], [2.97, 4.942, 18.811], [4.309, 6.387, 15.5], [6.622, 9.339, 16.132], [2.739, 10.252, 18.829], [9.776, 4.881, 16.723], [6.943, 7.649, 12.78], [9.861, 1.921, 16.906], [0.572, 7.71, 17.825], [4.867, 7.685, 14.423], [9.72, 7.777, 16.666], [2.369, 3.675, 15.765], [0.998, 7.858, 20.51], [4.627, 2.462, 20.657], [3.141, 7.485, 19.294]]}, "structure_after_r2SCAN": {"cell_angstrom": [10.5, 10.5, 30.0], "elements": "O O Si O Si O O O O O Si Si O O O O O O O Si O O Si O O O O O Si O O O O Si O Si O Si O O Si O O O Si O O O Si O Si Si Si Si Si O O O O O O O O O Si Si Si Si O Si O Si Hf O O O Hf Hf O O O O O O Hf Hf O O O O O O O O O O O O O O O Hf Hf O O Hf Hf O O Hf Hf O O O Hf O O Hf Hf Hf O Hf O O O O O Hf O O Hf Hf O Hf O O O O Hf Hf O O Hf Hf O Ra O Ra O O O Ge Ra O Ge O Ge O O Ge Ra O O O", "tags": "00010011011110000011101100110101000001010110010010111111110011111000000011221221212122212111122122222211211112222122112211212112221121111212111211111111111111111111", "positions_angstrom": [[3.497, 2.172, 6.505], [4.709, 10.22, 8.832], [0.591, 2.062, 8.867], [7.464, 2.569, 9.537], [2.102, 1.363, 6.515], [1.678, 7.81, 5.407], [0.668, 2.073, 10.484], [3.54, 3.745, 12.196], [9.574, 1.588, 8.523], [8.581, 0.461, 10.716], [7.003, 4.036, 9.962], [9.578, 5.164, 11.547], [5.739, 3.911, 10.946], [1.025, 2.388, 5.85], [9.637, 4.157, 6.598], [4.038, 8.484, 6.059], [7.383, 0.137, 8.474], [5.687, 0.768, 6.665], [4.738, 7.91, 11.094], [4.55, 4.836, 11.536], [10.378, 5.916, 10.346], [10.448, 8.305, 9.14], [4.644, 1.023, 9.807], [8.198, 4.653, 10.857], [1.365, 6.654, 7.788], [8.922, 6.267, 8.219], [8.334, 7.611, 10.489], [2.331, 7.818, 10.058], [2.509, 8.99, 6.165], [8.995, 9.18, 12.543], [2.26, 10.498, 5.64], [3.352, 1.42, 10.714], [4.19, 7.248, 8.436], [8.236, 1.189, 9.342], [9.948, 6.637, 5.872], [6.011, 10.142, 7.806], [7.526, 5.428, 6.178], [3.815, 7.158, 10.007], [5.747, 3.474, 6.58], [4.528, 1.453, 13.077], [4.978, 2.168, 7.12], [9.236, 6.38, 12.589], [10.365, 3.886, 12.204], [4.911, 2.234, 8.763], [9.001, 5.64, 6.727], [5.235, 9.434, 12.937], [5.216, 6.1, 6.54], [1.629, 1.094, 8.064], [0.383, 2.338, 12.056], [0.963, 3.523, 8.227], [5.287, 7.655, 12.671], [9.502, 7.032, 9.51], [5.678, 0.384, 12.499], [3.336, 2.154, 12.172], [8.387, 7.707, 12.127], [3.746, 5.575, 10.341], [5.093, 5.933, 12.545], [1.823, 2.022, 12.81], [6.573, 4.87, 8.633], [2.074, 9.091, 7.718], [9.824, 8.675, 15.297], [5.789, 0.732, 10.918], [9.838, 1.29, 12.754], [9.942, 9.977, 18.592], [8.666, 0.249, 12.294], [6.244, 4.941, 7.026], [4.938, 7.596, 7.068], [1.471, 7.997, 8.713], [6.199, 8.6, 7.34], [1.042, 6.544, 6.189], [1.518, 5.007, 5.905], [0.704, 3.779, 6.625], [9.962, 8.595, 20.045], [6.435, 1.793, 18.442], [6.421, 6.002, 22.338], [9.921, 3.479, 22.148], [6.355, 3.18, 20.03], [8.171, 4.886, 22.63], [8.167, 8.766, 24.084], [8.168, 9.946, 20.504], [6.421, 3.477, 22.146], [7.986, 4.612, 20.486], [2.921, 6.001, 22.34], [0.996, 0.755, 16.559], [4.67, 4.887, 22.63], [1.169, -0.361, 22.616], [8.174, 6.327, 24.15], [8.261, 2.152, 20.173], [9.92, 0.758, 22.33], [5.108, 6.655, 16.722], [8.377, 7.452, 19.897], [1.091, 2.168, 20.149], [4.643, 4.599, 20.478], [4.668, 8.767, 24.088], [4.671, 6.326, 24.153], [1.329, 4.633, 20.451], [6.418, 8.73, 22.135], [4.669, 3.513, 24.099], [9.921, 6.004, 22.328], [4.668, 1.071, 24.145], [9.921, 8.733, 22.133], [6.421, 7.476, 23.721], [4.674, 5.728, 18.451], [4.672, 9.543, 20.338], [2.921, 8.727, 22.134], [7.908, 5.765, 18.67], [9.913, 3.444, 20.01], [6.065, 6.855, 19.337], [9.909, 2.044, 18.233], [1.17, 4.887, 22.629], [9.921, 7.474, 23.715], [1.171, 3.513, 24.101], [1.17, 1.07, 24.147], [4.853, 4.444, 15.054], [2.921, 7.476, 23.721], [2.92, 0.754, 22.329], [9.844, 5.777, 15.278], [4.666, 0.596, 18.463], [9.921, 2.22, 23.728], [6.42, 2.22, 23.726], [1.22, 9.96, 20.484], [1.219, 0.711, 18.743], [8.169, 3.513, 24.103], [9.871, 5.258, 19.06], [2.919, 3.477, 22.145], [9.907, 2.843, 15.383], [2.597, 6.092, 15.521], [4.669, -0.362, 22.614], [1.166, 6.326, 24.15], [6.42, 0.754, 22.332], [8.152, 0.681, 18.774], [2.981, 3.21, 20.004], [8.17, 1.071, 24.149], [2.778, 8.599, 20.019], [2.93, 1.836, 18.386], [6.249, 4.424, 18.403], [0.843, 4.332, 17.22], [1.169, 8.766, 24.087], [1.351, 5.81, 18.657], [8.17, -0.36, 22.615], [4.783, 0.617, 16.549], [6.564, 9.757, 18.43], [6.588, 8.593, 20.048], [2.92, 2.22, 23.724], [8.223, 7.127, 17.164], [6.599, 2.758, 15.795], [8.36, 0.705, 16.586], [2.133, 8.777, 15.671], [7.233, 0.661, 13.047], [8.362, 4.295, 17.172], [3.059, 4.479, 18.37], [4.291, 6.072, 15.227], [6.757, 8.958, 15.712], [2.781, 9.793, 18.403], [9.863, 4.392, 16.321], [6.943, 7.624, 12.806], [9.918, 1.461, 16.492], [0.554, 7.266, 17.444], [4.631, 7.561, 14.232], [9.732, 7.281, 16.253], [2.642, 3.098, 15.771], [1.036, 7.406, 20.094], [4.658, 1.997, 20.205], [3.175, 7.006, 18.924]]}, "run_times": ["melt and quench of 2 cells with the learned potential PET-MAD, 64 runs (164 atoms): 2,034 to 4,594 s each on 4 vCPUs (AMD EPYC, Intel Xeon).", "r²SCAN relaxation, 128 runs (164 atoms): 271 to 3,019 s each on 16 vCPUs (AMD EPYC, Intel Xeon).", "HSE06 single point, 4 runs (164 atoms): 438 to 837 s each on 16 vCPUs (AMD EPYC, Intel Xeon)."]}